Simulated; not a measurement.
{"reaction": "SiHCl3 → SiCl2 + HCl", "what": "Reductive elimination of H–Cl from trichlorosilane (TCS), in the gas", "about": "Each species is calculated as one uncharged molecule in vacuum, in its lowest form found, whatever its form in a real solid, liquid or vapour. Molecules are chosen to fill series, and some have never been made.", "series": ["Reductive elimination of H–Cl from MHCl3, in the gas", "Reductive elimination of H–X from SiHX3, in the gas"], "method": {"program": "The DFT code, in Gaussian basis sets, with all electrons and scalar relativity (X2C).", "structures": "Shapes, conformers and spins were searched with the learned potential OrbMol-v2. The lowest few of each spin were then relaxed in PBE0-D3(BJ), which also gave the harmonic vibrations. That used x2c-TZVPPall on C and H, and the energies' basis on other atoms.", "energies": "Single points on those structures, each with a search for lower electronic states, in x2c-TZVPPall (quadruple zeta from K on) with added diffuse functions, and with no counterpoise correction. Open shells are unrestricted, and so is a singlet where that lowers it. Each species has the spin that is lowest in ωB97M-V, which is the main method. ωB97M(2) is a double hybrid.", "CCSD(T)": "On restricted Hartree–Fock orbitals, in x2c-TZVPPall, plus MP2's change on going to x2c-QZVPPall with added diffuse functions. Hf to Hg instead have cc-pwCVTZ-PP and cc-pwCVQZ-PP, with core potentials. The valence is correlated, with any shells just under it, and the rest is frozen. It isn't extrapolated to a complete basis.", "thermal_terms": "An ideal gas at 1 bar, of rigid rotors with PBE0-D3(BJ)'s unscaled harmonic vibrations. The entropy of modes under about 100 cm⁻¹ is damped by Grimme's formula. Only one conformer counts, so entropies and free energies of floppy molecules are rough. All the methods share these terms, and the spin–orbit shift.", "charges_and_bond_orders": "Intrinsic charges and spin populations come from the DFT code's own form of intrinsic atomic orbitals, and bond orders are Wiberg–Mayer indices in similar orbitals.", "spin_orbit_coupling": "Only degenerate radicals' first-order lowering is counted, from their PBE0 orbitals, or for a free atom from the DFT code's built-in PBE atom."}, "check_against_measurements": "On 16 measured enthalpies of reductive elimination (of H2, CH4, SiH4 or a halogen, mostly from groups 13 and 14), ωB97M-V is off by a mean of 11 kJ/mol (3.7%), and passes the marks that were set beforehand. Its changes between like molecules are 14% off, and 16 of the 16 clear ones have the right sign. The other methods' mean errors are PBE0-D3(BJ) 2.6% on 17, r²SCAN-D4 5.1% on 17, ωB97M(2) 2.3%, CCSD(T) 2.1% on 17. Cases that the two ωB97M functionals were probably fitted to don't count for those.", "check_of_the_search": "Of 139 random reactions that were searched again, with 2.5 times the effort and other random starts, 0 of 263 species and 2 of 32 saddles came out over 4 kJ/mol lower. The largest fall in a barrier was 41 kJ/mol (13%). The reaction enthalpies moved by a mean of 0.1 kJ/mol (0.04%). That leaves out 1 whose repeat hadn't ended.", "products_less_reactants": {"enthalpy_at_298_K_kJ_per_mol": {"ωB97M-V": 221.8, "PBE0-D3(BJ)": 234.3, "r²SCAN-D4": 243.1, "ωB97M(2)": 227.3, "CCSD(T)": 228.9}, "agreement": "The 5 values agree on its sign. They span 21 kJ/mol, or 10% of ωB97M-V's.", "its_parts_kJ_per_mol": {"ωB97M-V electronic energy": 228.6, "spin–orbit shift": 0.0, "PBE0-D3(BJ) zero-point energy": -11.7, "heating to 298 K": 5.0}, "PBE0-D3(BJ)_entropy_at_298_K_J_per_mol_K": 154, "ωB97M-V_Gibbs_energy_at_1_bar_kJ_per_mol": {"298 K": 176, "500 K": 144, "700 K": 114}, "D3(BJ)_dispersion's_part_of_PBE0's_value_kJ_per_mol": 6.9}, "barrier": {"path": "One step, in the reactant's spin, in which a hydrogen moves from the centre to the ligand, which leaves. No other mechanism was searched, and one may be faster.", "search": "It's the lowest found in 16 tries with the learned potential OrbMol-v2, refined in PBE0-D3(BJ). It was followed downhill to both sides in PBE0-D3(BJ) too.", "check_against_measurements": "This reaction counts as unchecked, as the check had too few cases like it. A check on 9 measured activation energies (of β-hydride elimination from alkyls of B, Al and Ga, and of the decay of SiH4, Si2H6 and GeH4) missed its marks, as only 5 gave a saddle in PBE0. With ωB97M-V added for such saddles, 9 of the same cases give one, and ωB97M-V is off by a mean of 10 kJ/mol (6.3%), and most on Si2H6, whose saddle lies under its products. Its changes between like molecules are 83% off, and too few are clear for a verdict.", "from_the_separate_reactants_to_the_saddle_without_tunnelling": {"enthalpy_at_298_K_kJ_per_mol": {"ωB97M-V": 288.9, "PBE0-D3(BJ)": 272.1, "r²SCAN-D4": 266.7, "ωB97M(2)": 296.3, "CCSD(T)": 292.2}, "agreement": "The 5 values agree on its sign. They span 30 kJ/mol, or 10% of ωB97M-V's.", "its_parts_kJ_per_mol": {"ωB97M-V electronic energy": 300.2, "spin–orbit shift": 0.0, "PBE0-D3(BJ) zero-point energy": -12.3, "heating to 298 K": 1.0}, "PBE0-D3(BJ)_entropy_at_298_K_J_per_mol_K": 19, "ωB97M-V_Gibbs_energy_at_1_bar_kJ_per_mol": {"298 K": 283, "500 K": 280, "700 K": 277}, "D3(BJ)_dispersion's_part_of_PBE0's_value_kJ_per_mol": 0.3}, "saddle_in_PBE0-D3(BJ)": {"imaginary_wavenumber_cm⁻¹": 953, "breaking": [{"bond": "Si–H", "length_Å": 1.642, "order": 0.56}, {"bond": "Si–Cl", "length_Å": 2.517, "order": 0.6}], "forming": [{"bond": "Cl–H", "length_Å": 1.577, "order": 0.37}], "moving_hydrogen's_intrinsic_charge_e": 0.13, "centre's_intrinsic_charge_e": 0.71, "atoms_Å": "Si 0.000 0.000 0.000; H -0.202 -0.792 -1.424; Cl 0.037 2.041 0.040; Cl -1.011 -0.613 1.664; Cl -1.690 -0.441 -1.812"}}, "rates": {"method": "Transition-state theory for this one path, with no tunnelling or recrossing. It's capped where the step or its reverse would outrun the collisions of hard spheres 5 Å across. It's the forward rate alone, in the high-pressure limit, so a small molecule at a reactor's pressure can be far slower, and a surface far faster. The rates aren't checked against measurements, and an error of 10 kJ/mol changes one 8-fold at 300 °C. The methods share their entropies, whose error can be tenfold too, and isn't in the spread.", "200 °C": {"log10_of_the_rate_per_s": {"ωB97M-V": -18.0, "PBE0-D3(BJ)": -16.1, "r²SCAN-D4": -15.5, "ωB97M(2)": -18.8, "CCSD(T)": -18.3}, "spread_across_methods_in_powers_of_ten": 3.3, "in_ωB97M-V": {"set_by": "the saddle", "ΔH_kJ_per_mol": 289, "log10_of_the_prefactor_of_exp(−ΔH/RT)_per_s": 13.9}}, "300 °C": {"log10_of_the_rate_per_s": {"ωB97M-V": -12.3, "PBE0-D3(BJ)": -10.8, "r²SCAN-D4": -10.3, "ωB97M(2)": -13.0, "CCSD(T)": -12.6}, "spread_across_methods_in_powers_of_ten": 2.7, "in_ωB97M-V": {"set_by": "the saddle", "ΔH_kJ_per_mol": 289, "log10_of_the_prefactor_of_exp(−ΔH/RT)_per_s": 14.0}}, "400 °C": {"log10_of_the_rate_per_s": {"ωB97M-V": -8.4, "PBE0-D3(BJ)": -7.1, "r²SCAN-D4": -6.7, "ωB97M(2)": -9.0, "CCSD(T)": -8.6}, "spread_across_methods_in_powers_of_ten": 2.3, "in_ωB97M-V": {"set_by": "the saddle", "ΔH_kJ_per_mol": 288, "log10_of_the_prefactor_of_exp(−ΔH/RT)_per_s": 14.0}}}, "species": [{"species": "SiHCl3", "name": "trichlorosilane (TCS)", "formula": "HCl3Si", "spin": "singlet", "starts_relaxed": {"by the learned potential": 16, "by DFT, until clearly higher": 3}, "in_PBE0-D3(BJ)": {"bonds_to_the_centre": [{"ligand": "H", "count": 1, "distances_Å": {"Si–H": 1.468}, "bond_order": 0.87, "relaxed_force_constant_N_per_m": 304, "ligand's_intrinsic_charge_e": -0.12}, {"ligand": "Cl", "count": 3, "distances_Å": {"Si–Cl": 2.03}, "bond_order": 0.91, "relaxed_force_constant_N_per_m": 300, "ligand's_intrinsic_charge_e": -0.3}], "angles_degrees": {"Cl–Si–Cl": [109, 110], "Cl–Si–H": [109]}, "centre's_charge_e": {"intrinsic": 1.02, "Bader": 2.89}, "dipole_moment_D": 0.8, "highest_filled_level_eV": -9.41, "orbital_gap_eV": 8.99, "zero_point_energy_kJ_per_mol": 37.0, "entropy_at_298_K_J_per_mol_K": 315, "strongest_harmonic_infrared_bands_[cm⁻¹,km/mol]": [[248, 6], [493, 23], [600, 275], [796, 242], [2303, 48]], "atoms_Å": "Si 0.000 0.000 0.000; H 1.067 -0.808 -0.602; Cl 0.618 1.927 0.159; Cl -0.438 -0.725 1.845; Cl -1.654 -0.085 -1.173"}}, {"species": "SiCl2", "name": "silicon dichloride", "formula": "Cl2Si", "spin": "singlet", "spins_tried": ["singlet", "triplet"], "starts_relaxed": {"by the learned potential": 14, "by DFT, until clearly higher": 6}, "in_PBE0-D3(BJ)": {"bonds_to_the_centre": [{"ligand": "Cl", "count": 2, "distances_Å": {"Si–Cl": 2.078}, "bond_order": 1.06, "relaxed_force_constant_N_per_m": 239, "ligand's_intrinsic_charge_e": -0.29}], "angles_degrees": {"Cl–Si–Cl": [101]}, "centre's_charge_e": {"intrinsic": 0.58, "Bader": 1.5}, "dipole_moment_D": 0.9, "highest_filled_level_eV": -7.79, "orbital_gap_eV": 4.89, "zero_point_energy_kJ_per_mol": 7.3, "entropy_at_298_K_J_per_mol_K": 282, "strongest_harmonic_infrared_bands_[cm⁻¹,km/mol]": [[196, 2], [512, 273]], "atoms_Å": "Si 0.000 0.000 0.000; Cl -1.897 -0.780 0.335; Cl 0.814 -1.434 -1.265"}}, {"species": "HCl", "name": "hydrogen chloride", "formula": "HCl", "smiles": "Cl", "spin": "singlet"}], "run_times": ["search over shapes, conformers and spins, with the learned potential OrbMol-v2, 3 runs (2 to 5 atoms): 9 to 46 s each on 4 vCPUs (AMD EPYC).", "PBE0-D3(BJ) relaxations and vibrations, in the DFT code, 3 runs (2 to 5 atoms): 4 to 60 s each on 4 vCPUs (AMD EPYC).", "single points in four functionals, with PBE0's charges and bond orders, in the DFT code, 4 runs (2 to 5 atoms): 8 to 18 s each on 4 vCPUs (AMD EPYC).", "CCSD(T) in a triple-zeta basis, and MP2 in a quadruple-zeta one, in the DFT code, 2 runs (5 atoms): 10 to 11 s each on 8 vCPUs (AMD EPYC).", "CCSD(T) in a triple-zeta basis, and MP2 in a quadruple-zeta one, in the DFT code, 2 runs (2 to 3 atoms): 3 to 5 s each on 4 vCPUs (AMD EPYC).", "search for the saddle point, with the learned potential OrbMol-v2 (5 atoms): 50 s on 4 vCPUs (AMD EPYC).", "PBE0-D3(BJ) saddle search and vibrations, in the DFT code (5 atoms): 73 s on 4 vCPUs (AMD EPYC)."]}